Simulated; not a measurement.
{"series": "The resistance of the Σ49 (9-14)[11-2] symmetric tilt boundary in cubic conductors", "what_changes": "the conductor, and with it any crystal structure and the boundary's lowest form, such as which element lies on its plane", "about": "These values are gathered from the members' own records, and the series may have further members that aren't given here. A pair of members is compared in the methods that have both. The methods disagree on it if two put it in opposite orders, each by more than any stated margin, and it's otherwise too close to tell if one is within that margin. Signs are counted likewise. A percentage is null where the mean size is within the margin. Agreement between methods doesn't show that they're right.", "quantities": [{"quantity": "the specific resistance at 300 K, in fΩ m²", "methods_and_checks": [{"for": ["Cu (fcc)", "Al (fcc)", "Mo (bcc)", "Nb (bcc)", "Rh (fcc)"], "about": "Landauer transmission from plane-wave DFT, in r²SCAN, PBEsol and LAK (the meta-GGA of Lebeda, Aschebrock and Kümmel), across one flat, ordered boundary that r²SCAN relaxed from potentials' proposals. The resistance leaves out the perfect crystals' ballistic one. This method missed its lab check. As a share of what measured polycrystals show for each boundary crossed, which is itself uncertain by up to twofold, the median resistance of clean coincidence boundaries was about 90% in Al, 20% in Cu and 20% in Ni. Against less certain measurements it was about 50% in Au and 80% in Mo. Aluminium's coherent twin resisted 9 times as much as in its one measurement, in each of two programs. Earlier studies by this method missed too, as real boundaries in bulk metals resisted more than the calculated ones."}, {"for": ["Ir (fcc)", "Ta (bcc)", "W (bcc)"], "about": "Landauer transmission from plane-wave DFT, in r²SCAN, PBEsol, LAK (the meta-GGA of Lebeda, Aschebrock and Kümmel) and PBEsol+SOC (with spin–orbit coupling), across one flat, ordered boundary that r²SCAN relaxed from potentials' proposals. The resistance leaves out the perfect crystals' ballistic one. This method missed its lab check. As a share of what measured polycrystals show for each boundary crossed, which is itself uncertain by up to twofold, the median resistance of clean coincidence boundaries was about 90% in Al, 20% in Cu and 20% in Ni. Against less certain measurements it was about 50% in Au and 80% in Mo. Aluminium's coherent twin resisted 9 times as much as in its one measurement, in each of two programs. Earlier studies by this method missed too, as real boundaries in bulk metals resisted more than the calculated ones."}, {"for": ["V (bcc)"], "about": "The resistance leaves out the perfect crystals' ballistic one. This method missed its lab check. As a share of what measured polycrystals show for each boundary crossed, which is itself uncertain by up to twofold, the median resistance of clean coincidence boundaries was about 90% in Al, 20% in Cu and 20% in Ni. Against less certain measurements it was about 50% in Au and 80% in Mo. Aluminium's coherent twin resisted 9 times as much as in its one measurement, in each of two programs. Earlier studies by this method missed too, as real boundaries in bulk metals resisted more than the calculated ones."}], "members": [{"member": "Cu (fcc)", "r²SCAN": 0.153, "PBEsol": 0.151, "LAK": 0.157}, {"member": "Al (fcc)", "r²SCAN": 0.374, "PBEsol": 0.33, "LAK": 0.385}, {"member": "Ir (fcc)", "r²SCAN": 0.626, "PBEsol": 0.613, "LAK": 0.662, "PBEsol+SOC": 0.646}, {"member": "Mo (bcc)", "r²SCAN": 0.853, "PBEsol": 0.817, "LAK": 0.901}, {"member": "Nb (bcc)", "note": "Few or none of the search's random starts led straight to this form, so a lower one may well exist.", "r²SCAN": 0.787, "PBEsol": 0.753, "LAK": 0.825}, {"member": "Rh (fcc)", "r²SCAN": 0.417, "PBEsol": 0.425, "LAK": 0.405}, {"member": "Ta (bcc)", "note": "Its disturbed atoms lie in separate layers, or spread over more than 9 Å, so it may include a fault beside the named boundary, and its values are those of the whole. The bicrystal in which it was searched was distorted even in its grains' middles, so thicker grains may have another form.", "r²SCAN": 1.56, "PBEsol": 1.43, "LAK": 1.77, "PBEsol+SOC": 1.44}, {"member": "V (bcc)"}, {"member": "W (bcc)", "r²SCAN": 1.61, "PBEsol": 1.51, "LAK": 1.81, "PBEsol+SOC": 1.79}]}]}